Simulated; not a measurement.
{"formula": "KLaZrO4", "space_group": "P-42_1m", "property": "electric field gradients and quadrupole couplings", "method": {"name": "r²SCAN", "program": "dft", "known_error": "In our tests on 74 crystals, 83 quadrupole couplings of various elements lay typically 10% from the measured ones, and within 25% four times in five, though small ones can be far off."}, "notes": ["The gradients are for atoms at rest. Vzz is the tensor's principal value of largest size. A coupling is the size of eQVzz/h, for the isotope's tabulated quadrupole moment Q (Stone, IAEA, INDC(NDS)-0833, 2021). A site's number counts its element's sites in the structure's order.", "The remaining notes are on the crystal's structure and ground state.", "The gap in r²SCAN is typically 20 to 30% too narrow, by our tests."], "structure": {"cell": {"a": 5.732, "c": 13.688}, "sites": [["K", "4e", 0.2388, 0.7388, 0.0858], ["La", "4e", 0.2305, 0.7305, 0.3994], ["Zr", "4e", 0.2443, 0.7443, 0.7522], ["O", "2c", 0, 0.5, 0.264], ["O", "2c", 0, 0.5, 0.6992], ["O", "4d", 0, 0, 0.2858], ["O", "4e", 0.2279, 0.7279, 0.8908], ["O", "4e", 0.3021, 0.8021, 0.5632]], "relaxed_in": "r²SCAN", "starting_structure": "a guess, made by putting other elements into another crystal's structure, and relaxing or resizing it with learned potentials"}, "values": {"sites": {"K": {"Vzz_1e21_V_per_m2": -0.39, "asymmetry": 0.78, "isotope": "39K", "quadrupole_coupling_size_MHz": 0.564, "highest_NQR_line_MHz": 0.309}, "La": {"Vzz_1e21_V_per_m2": -11.5, "asymmetry": 0.6, "Vzz_axis": "at 30° to its shortest bond (to O)", "isotope": "139La", "quadrupole_coupling_size_MHz": 57.3, "highest_NQR_line_MHz": 11.8}, "Zr": {"Vzz_1e21_V_per_m2": 3.92, "asymmetry": 0.31, "isotope": "91Zr", "quadrupole_coupling_size_MHz": 16.7, "highest_NQR_line_MHz": 4.92}, "O1": {"Vzz_1e21_V_per_m2": -0.72, "asymmetry": 0.62, "isotope": "17O", "quadrupole_coupling_size_MHz": 0.444, "highest_NQR_line_MHz": 0.125}, "O2": {"Vzz_1e21_V_per_m2": 0.52, "asymmetry": 0.32, "isotope": "17O", "quadrupole_coupling_size_MHz": 0.324, "highest_NQR_line_MHz": 0.095}, "O3": {"Vzz_1e21_V_per_m2": 0.55, "asymmetry": 0.74, "isotope": "17O", "quadrupole_coupling_size_MHz": 0.343, "highest_NQR_line_MHz": 0.095}, "O4": {"Vzz_1e21_V_per_m2": -2.85, "asymmetry": 0.12, "isotope": "17O", "quadrupole_coupling_size_MHz": 1.76, "highest_NQR_line_MHz": 0.528}, "O5": {"Vzz_1e21_V_per_m2": -1.62, "asymmetry": 0.2, "isotope": "17O", "quadrupole_coupling_size_MHz": 1.0, "highest_NQR_line_MHz": 0.298}}}, "ground_state": {"method": "r²SCAN", "program": "dft", "energy_above_hull_meV_per_atom": 3, "magnetic_order": "none"}, "run_times": {"this_property": ["r²SCAN single point with electric field gradients (28 atoms, 100 k-points): 62 s on 4 vCPUs (Intel Xeon)."]}}